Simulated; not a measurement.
{"formula": "FeB", "space_group": "Pnma", "property": "the elastic constants, and the bulk, shear and Young's moduli", "method": {"name": "small strains, starting from the crystal as relaxed in r²SCAN", "program": "VASP 6.6.1", "run_in": "r²SCAN", "as_run": ["VASP strained the relaxed crystal, in r²SCAN."], "in_general": "The cell is strained slightly along each independent direction, its atoms are relaxed, and the elastic constants are read from the stresses, in the ground state's own method and magnetic order. The moduli are Hill's means for a dense polycrystal at 0 K. They say how a perfect crystal gives at first, and nothing of when it yields or breaks. Our DFT code, VASP or ABINIT gives the forces and stresses, and our own scripts fit the constants to them. Outside our DFT code they also relax the atoms, and they correct VASP's stress for its cutoff."}, "notes": ["VASP strained the relaxed crystal, in r²SCAN."], "values": {"bulk_modulus_in_GPa": 237, "shear_modulus_in_GPa": 166, "Young's_modulus_in_GPa": 403}, "structure": {"cell": {"a": 5.492, "b": 2.924, "c": 4.047}, "sites": [["Fe", "4c", 0.1805, 0.25, 0.1203], ["B", "4c", 0.0358, 0.25, 0.6157]], "relaxed_in": "r²SCAN", "starting_structure": "a measured one from the Crystallography Open Database"}, "notes_on_the_results": {"notes": ["Elastic constants in GPa (atoms relaxed under strains of about 2%, x along a and y in the plane of a and b, averaged over magnetic domains): C₁₁ = 362, C₁₂ = 175, C₁₃ = 124, C₂₂ = 499, C₂₃ = 118, C₃₃ = 460, C₄₄ = 191, C₅₅ = 156, C₆₆ = 195.", "A polycrystal, by Hill's mean: bulk modulus 237 GPa, shear modulus 166 GPa, Young's modulus 403 GPa, Poisson's ratio 0.22."]}, "run_times": {"this_calculation": ["The learned potential PET-OMat, finite-difference Hessian to precondition DFT's relaxation, 9 runs (16 atoms): 10 to 12 s each on 4 vCPUs (AMD EPYC), summing to 1.7 min.", "VASP, r²SCAN relaxation in a fixed cell for the elastic constants, 9 runs (16 atoms, 1,330 k-points, spin-polarised): from 75 min (2 steps) to 5.4 h (5 steps) on 32 vCPUs, summing to 27 h.", "Together these used 852 vCPU-hours."]}}